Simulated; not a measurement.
{"formula": "CaIrF6", "space_group": "R-3", "property": "vacancy", "of": {"defect": "F vacancy", "charge": 0}, "method": {"name": "r²SCAN supercell, relaxed in a fixed cell", "program": "dft", "known_error": "In 25 pure metals the vacancy's energy was 0.3 eV from the measured one on average and up to 1.1 eV off, and five vacancies other than O's in compounds with a gap were 0.2 to 1.1 eV too low; no alloy or metallic compound was checked, and of magnetic compounds only two oxides, whose O vacancies were 0.3 and 0.9 eV too high."}, "notes": ["Only the neutral defect was calculated, though in a crystal with a gap a charged one may cost less.", "The values leave out spin–orbit coupling.", "The remaining notes are on the crystal's structure and ground state.", "With spin–orbit coupling a gap in r²SCAN is usually too narrow, so it needn't be nearer the real one than the gap without.", "The magnetic orders were compared without spin–orbit coupling, which is strong on Ir, and can change which is lowest.", "r²SCAN can choose the wrong magnetic order, or give one to a crystal that really has none."], "caution": "The crystal's structure or ground state is in some doubt; see the notes after the results.", "structure": {"cell": {"a": 5.29, "c": 14.804}, "sites": [["Ca", "3a", 0, 0, 0], ["Ir", "3b", 0, 0, 0.5], ["F", "18f", 0.0325, 0.3752, 0.2441]], "relaxed_in": "r²SCAN", "starting_structure": "a calculated one, made by putting other elements into a structure from the Materials Project or the Crystallography Open Database and relaxing it with the learned potential PET-OMat"}, "values": {"formation_energy_with_its_atom_put_in_its_element_eV": null, "element_as": null, "change_of_net_moment_muB": null}, "ground_state": {"method": "r²SCAN", "program": "dft", "energy_above_hull_meV_per_atom": 0, "magnetic_order": "ferromagnetic", "kind_of_order_is_decided_in_this_method": false}, "notes_on_the_results": {"notes": ["Its energy isn't settled. Of the 33 atoms over 5.0 Å away, it moves 6 by more than the 0.5 Å that is allowed. The largest such move is F's 0.81 Å, so the supercell may be too small for it, or the crystal unstable. In a supercell of 64 atoms that repeats every 10.6 Å, the calculation gave 3.99 eV for the vacancy, against F₂ molecules. That is after 0.07 eV was taken off, by an estimate, for electrons or holes that crowd the bands. The cell's net moment changed by −1.00 μB. A lone vacancy's energy in this crystal may be very different, so nothing here counts as a value. A learned potential (PET-OMat) gave DFT its first guess.", "The remaining notes are on the crystal's structure and ground state.", "The magnetic order is undecided, since the lowest states are too close to rank with confidence.", "The gap depends on the order: in r²SCAN and on the same k-points, another state, with opposed spins and no net moment, has a gap that is 0.09 eV wider.", "Without a U, the gap in r²SCAN of a compound with moments on an open d shell can be several times too narrow.", "Spin–orbit coupling takes the ground state's largest spin moment from 0.52 to 0.33 μB."]}, "run_times": {"this_property": ["The learned potential PET-OMat, relaxations of a supercell with a vacancy (63 atoms, 1 defect position): 2.4 min on 16 vCPUs (AMD EPYC).", "r²SCAN relaxation in a fixed cell, 4 runs (16 k-points, spin-polarised): from 3.6 min (64 atoms, 11 steps) to 9.8 min (63 atoms, 18 steps) on 16 vCPUs (AMD EPYC), summing to 28 min.", "r²SCAN single point, 9 runs (spin-polarised): from 65 s (63 atoms, 16 k-points) to 5.6 min (64 atoms, 50 k-points) on 16 vCPUs (AMD EPYC), summing to 25 min.", "r²SCAN single point (8 atoms, 128 k-points, spin-polarised): 8 s on 4 vCPUs (AMD EPYC).", "Together these used 15 vCPU-hours.", "Its runs, timed or not, include those on the perfect crystal, but not any shared ones behind its element's energy."]}}